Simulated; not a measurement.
{"film": "amorphous In–Ga–Zn oxide (In:Ga:Zn = 1:1:2)", "defect": "an oxygen vacancy", "method": "Plane-wave PAW DFT in VASP 6.6.1, with the potentials In_d, Ga_d_GW, Zn, O and H, at 450 eV, in a periodic amorphous cell of about 72 metal atoms, made self-consistent at the one k-point (¼, ¼, ¼). Each run begins with a rough one in PBEsol, which in a charged cell gives a BRMIX warning, as it starts from neutral atoms. Every run is a single point at a structure that r²SCAN relaxed in our DFT code, in a cell that a learned potential had quenched. A defect's structure is a minimum from a search about one site. It needn't be the lowest there, nor its charge the stable one. The cell has one defect for about 100 O, and a uniform background cancels any charge. Its O are matched to the perfect film's by the least movement, which also names any vacant site, and a distance from the defect is from the nearest of that site and its H. The O K edge is the absorption of X-rays by one O's 1s electron, in the dipole approximation, as the mean of three polarisations. The cell is made self-consistent, without spin, with a whole 1s electron or half of one taken from that O and from the cell, in the meta-GGA r²SCAN or LAK. With that density held, the empty levels are found at four special k-points. A line's energy is its level, plus the cost in total energy of the whole hole in the same functional, plus one constant for each method, which puts crystalline ZnO's highest peak at 537.6 eV, the median of seven published spectra, which span 1.1 eV. Lines are Gaussians, 1 eV wide at half height, and there are no vibrations or excitations of a second electron. Everything is for 528 to 548 eV. The edge is where the cross-section first reaches 0.25 Mb, the mean energy is weighted by it, and a peak is a maximum that stands out by 3% of the highest. An initial-state shift is the depth of r²SCAN's 1s level with no hole, less the mean in the perfect cell. For that, the levels of the half of the atoms that lie furthest from the defect are aligned with the perfect cell's. The O is the hydroxyl's, or at a vacancy the one within 4 Å whose level the vacancy changes most, up or down. It's compared with the O at the same site of the perfect film. A film's spectrum would be the mean over all its O. In, Ga and Zn count as bonded to O within 2.65, 2.35 and 2.5 Å, and to H within 2.45, 2.2 and 2.25, and H to O within 1.3.", "film's_making": "The film is modelled by 8 cubic, periodic and stoichiometric cells of 162 atoms, with no surface and no hydrogen of their own. A learned potential cooled each from a melt, at 30 K/ps from 1,900 to 700 K, at no pressure. Most compositions were cooled more slowly, but those like this one then tend to crystallise. r²SCAN relaxed the cells to zero pressure, though a cube keeps a shear stress of about 1 GPa, and aged them: it put a vacancy (neutral, and +2) or a proton at each O, or a hydride beside each metal atom, relaxed, undid that and relaxed again, and kept any form that was over 0.04 eV lower with no O–O or metal–metal bond. A wider search can still find lower ones. A sputtered or ALD film isn't made so, and its structure may differ.", "known_errors": "At three sites in r²SCAN with a whole hole, a 3×3×3 mesh in place of the four k-points changed the cross-section by 1% on average, and moved the edge and peaks by at most 0.1 eV, though a faint peak can come or go. No larger cell was tried, and no second code has repeated a spectrum.", "lab_check": "Six measured peaks of crystalline β-Ga₂O₃, In₂O₃ and Mg(OH)₂ were compared with our nearest ones. On the scale that we had fixed beforehand, from the highest peaks of ZnO and MgO, r²SCAN's with a whole hole were 1.0 eV off on average, or 30% of the peaks' spacing, which misses our bar of 15%. That matched different peaks of MgO, so after seeing the spectra we set the scale here on ZnO alone. On it the miss is 0.5 eV (15%) with a whole hole in either functional, which is no fresh test. Half a hole does as well on the oxides, but gives no separate first peak in the hydroxide. The heights weren't checked, and we found no measured spectrum of a film like these or of a defect.", "series": "O K edges: oxygen vacancies in amorphous In–Ga–Zn oxide (In:Ga:Zn = 1:1:2)", "cell": {"name": "cell 1, site 73", "atoms_with_no_defect": "In18 Ga18 Zn36 O90", "side_Å": 12.81, "film's_density_g/cm³": 5.67}, "charge": "0", "metals_about_the_vacant_site_in_the_perfect_film": "In2Zn2", "atoms_within_4_Å_of_the_defect_or_described_below,_by_their_numbers_in_this_cell,_xyz_in_Å": "the vacant site: 0.00 0.00 0.00; Zn 56: -0.49 -0.90 1.30; In 11: -1.08 -0.71 -1.25; In 16: -0.07 2.35 0.77; O 81: -0.69 0.85 2.26; Zn 65: 2.37 -0.20 1.00; O 142: 1.25 -1.81 1.43; O 159: 2.02 1.74 1.07; O 133: -0.05 2.63 -1.37; O 156: -0.27 -0.15 -3.15; O 102: 0.14 -2.73 -1.90; O 74: -2.25 -1.52 1.94; O 150: 3.35 -0.31 -0.67; O 103: -2.59 0.85 -2.11; Zn 55: 0.33 1.73 -2.99; In 1: 1.19 -3.29 -0.13; O 83: -2.19 2.74 0.42; Zn 52: -2.61 0.39 2.41; O 97: -2.73 -2.11 -1.46; Zn 36: -3.40 -1.90 0.41; Zn 41: -2.11 2.95 -1.51", "O": "atom 97", "is": "the most changed O within 4 Å", "neighbours_(and_how_many_O_each_metal_has)": "Ga at 1.86 Å (4 O), Zn at 1.99 Å (4 O), In at 2.17 Å (4 O), Zn at 2.21 Å (5 O)", "from_the_defect_Å": 3.74, "in_the_perfect_film": "Ga at 1.89 Å (4 O), Zn at 1.99 Å (4 O), In at 2.07 Å (5 O), Zn at 2.29 Å (5 O)", "moved_from_there_Å": 0.06, "initial-state_shift_in_r²SCAN_eV": -0.24, "of_which_the_change_from_the_perfect_film_eV": -0.41, "absorption_in_the_perfect_film": {"cross-section_in_Mb_at_every_0.5_eV_from_528_eV": {"r²SCAN, whole hole": "0.00 0.00 0.00 0.00 0.00 0.02 0.10 0.20 0.27 0.37 0.55 0.69 0.68 0.68 0.81 0.89 0.83 0.89 1.09 1.09 0.91 0.82 0.79 0.68 0.57 0.49 0.48 0.51 0.50 0.43 0.36 0.32 0.32 0.35 0.34 0.31 0.29 0.27 0.27 0.31 0.34", "r²SCAN, half a hole": "0.00 0.00 0.00 0.00 0.01 0.04 0.12 0.22 0.31 0.43 0.58 0.64 0.57 0.58 0.74 0.80 0.82 1.01 1.22 1.21 1.09 1.13 1.09 0.91 0.74 0.66 0.69 0.72 0.66 0.54 0.46 0.42 0.43 0.44 0.40 0.36 0.33 0.31 0.33 0.36 0.38", "LAK, whole hole": "0.00 0.00 0.00 0.00 0.00 0.03 0.12 0.20 0.27 0.39 0.56 0.65 0.62 0.66 0.82 0.88 0.82 0.90 1.06 1.01 0.84 0.78 0.76 0.64 0.54 0.48 0.48 0.50 0.47 0.39 0.33 0.31 0.32 0.34 0.34 0.31 0.29 0.27 0.28 0.32 0.34"}, "peaks_in_eV_(and_Mb)": {"r²SCAN, whole hole": "533.7 (0.70), 535.4 (0.89), 537.2 (1.12), 541.6 (0.51)", "r²SCAN, half a hole": "533.4 (0.64), 537.2 (1.25), 538.6 (1.13), 541.4 (0.72)", "LAK, whole hole": "533.5 (0.65), 535.4 (0.88), 537.1 (1.07), 544.7 (0.35)"}, "edge_eV": {"r²SCAN, whole hole": 531.86, "r²SCAN, half a hole": 531.68, "LAK, whole hole": 531.86}, "mean_energy_eV": {"r²SCAN, whole hole": 538.54, "r²SCAN, half a hole": 538.88, "LAK, whole hole": 538.53}}, "absorption_with_the_defect": {"cross-section_in_Mb_at_every_0.5_eV_from_528_eV": {"r²SCAN, whole hole": "0.00 0.00 0.00 0.00 0.00 0.01 0.04 0.09 0.18 0.32 0.49 0.63 0.72 0.83 0.95 1.02 1.13 1.21 1.12 0.94 0.84 0.78 0.65 0.57 0.52 0.47 0.47 0.48 0.43 0.37 0.33 0.30 0.29 0.31 0.32 0.32 0.31 0.31 0.32 0.33 0.36", "r²SCAN, half a hole": "0.00 0.00 0.00 0.00 0.02 0.04 0.08 0.14 0.23 0.35 0.45 0.54 0.60 0.69 0.80 0.96 1.18 1.35 1.32 1.20 1.15 1.06 0.92 0.81 0.69 0.65 0.69 0.65 0.54 0.48 0.41 0.38 0.38 0.39 0.38 0.36 0.36 0.36 0.37 0.39 0.41", "LAK, whole hole": "0.00 0.00 0.00 0.00 0.00 0.02 0.05 0.10 0.20 0.33 0.48 0.60 0.69 0.82 0.94 1.01 1.12 1.18 1.05 0.88 0.81 0.75 0.62 0.54 0.51 0.47 0.46 0.45 0.40 0.34 0.32 0.29 0.29 0.31 0.31 0.32 0.31 0.31 0.32 0.34 0.36"}, "peaks_in_eV_(and_Mb)": {"r²SCAN, whole hole": "536.5 (1.21)", "r²SCAN, half a hole": "536.7 (1.36)", "LAK, whole hole": "536.4 (1.18)"}, "edge_eV": {"r²SCAN, whole hole": 532.26, "r²SCAN, half a hole": 532.08, "LAK, whole hole": 532.21}, "mean_energy_eV": {"r²SCAN, whole hole": 538.5, "r²SCAN, half a hole": 538.83, "LAK, whole hole": 538.49}}, "change_from_the_perfect_film_eV": {"edge": {"r²SCAN, whole hole": 0.4, "r²SCAN, half a hole": 0.4, "LAK, whole hole": 0.35}, "mean energy": {"r²SCAN, whole hole": -0.04, "r²SCAN, half a hole": -0.05, "LAK, whole hole": -0.03}}, "run_times": ["r²SCAN ground state, with core levels and field gradients, in VASP, 2 runs (161 to 162 atoms): 448 to 581 s each on 16 vCPUs (AMD EPYC).", "r²SCAN single point with a core hole, and its absorption at that density, in VASP, 2 runs (161 to 162 atoms): 1,455 to 1,647 s each on 16 vCPUs (AMD EPYC, Intel Xeon).", "r²SCAN single point with half a core hole, and its absorption at that density, in VASP, 2 runs (161 to 162 atoms): 2,005 to 2,696 s each on 16 vCPUs (AMD EPYC).", "LAK single point with a core hole, and its absorption at that density, in VASP, 2 runs (161 to 162 atoms): 1,598 to 2,435 s each on 16 vCPUs (Intel Xeon).", "LAK ground state, with core levels and field gradients, in VASP, 2 runs (161 to 162 atoms): 556 to 660 s each on 16 vCPUs (Intel Xeon)."]}